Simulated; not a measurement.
{"formula": "SrAlGeF", "space_group": "P4/nmm", "property": "electric field gradients and quadrupole couplings", "method": {"name": "r²SCAN", "program": "dft", "known_error": "In our tests on 74 crystals, 83 quadrupole couplings of various elements lay typically 10% from the measured ones, and within 25% four times in five, though small ones can be far off."}, "notes": ["The gradients are for atoms at rest. Vzz is the tensor's principal value of largest size. A coupling is the size of eQVzz/h, for the isotope's tabulated quadrupole moment Q (Stone, IAEA, INDC(NDS)-0833, 2021)."], "caution": "Some of these results are doubtful; see the notes after them.", "values": {"sites": {"Sr": {"Vzz_1e21_V_per_m2": 1.61, "asymmetry": 0.0, "isotope": "87Sr", "quadrupole_coupling_size_MHz": 11.9, "highest_NQR_line_MHz": 1.98}, "Al": {"Vzz_1e21_V_per_m2": -0.15, "asymmetry": 0.0, "Vzz_axis": "along c", "isotope": "27Al", "quadrupole_coupling_size_MHz": 0.522, "highest_NQR_line_MHz": 0.157}, "Ge": {"Vzz_1e21_V_per_m2": -1.67, "asymmetry": 0.0, "isotope": "73Ge", "quadrupole_coupling_size_MHz": 7.92, "highest_NQR_line_MHz": 1.32}, "F": {"Vzz_1e21_V_per_m2": 0.57, "asymmetry": 0.0}}}, "structure": {"origin_choice": 2, "cell": {"a": 4.107, "c": 9.396}, "sites": [["Sr", "2c", 0.25, 0.25, 0.3519], ["Al", "2a", 0.75, 0.25, 0], ["Ge", "2c", 0.25, 0.25, 0.8327], ["F", "2b", 0.75, 0.25, 0.5]], "relaxed_in": "r²SCAN", "starting_structure": "a calculated one, made by putting other elements into a structure from the Materials Project or the Crystallography Open Database and relaxing it with the learned potential PET-OMat"}, "ground_state": {"method": "r²SCAN", "program": "dft", "energy_above_hull_meV_per_atom": 0, "magnetic_order": "none"}, "notes_on_the_results": {"notes": ["By Löwdin's projections, Al's p orbital along the axis of Vzz holds 0.67 electrons, and the two across it 0.62 each on average. These counts move charge from anions to cations, so they compare only between sites with like neighbours, and to about 0.03 electron. In our tests an imbalance of under 0.2 electron followed the gradient poorly.", "At Sr, Ge and F, a coarser mesh of k-points may change the gradient by up to a quarter, or by 0.04 × 10²¹ V/m² where it is small.", "The remaining notes are on the crystal's structure and ground state.", "The ground state's bands, in r²SCAN, touch or overlap only slightly, and that functional can close a real gap."]}, "run_times": {"this_property": ["r²SCAN single point with electric field gradients (8 atoms, 2,352 k-points): 10 s on 16 vCPUs (AMD EPYC).", "r²SCAN single point with electric field gradients (8 atoms, 1,210 k-points): 17 s on 4 vCPUs (AMD EPYC).", "r²SCAN single point (8 atoms, 576 k-points): 14 s on 4 vCPUs (AMD EPYC).", "Together these used 4.7 vCPU-minutes."]}}